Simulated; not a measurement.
{"formula": "Y2SbO2", "space_group": "I4/mmm", "property": "orbital make-up of the electronic states", "method": {"name": "r²SCAN, with Löwdin's projections of the states", "program": "our DFT code", "known_error": "In our tests on 61 crystals, our DFT code and VASP agreed within 0.05 eV on a centre and 1 point on a share nine times in ten, but another choice of orbitals often changes a share by 10 to 60% of itself, and typically moves a centre by 0.1 eV, or by 0.3 for an early metal's d and 0.7 for a metal's p."}, "notes": ["Our DFT code projects the states on free atoms' orbitals, made orthogonal by Löwdin's method, and our own script averages over energy, so counts and shares are approximate.", "A shell's centre is the mean energy of the middle 80% of its filled states, over all its element's atoms, and its marks are the means around their 10% and 90% points. Its count includes its share of the bonds, so a formally empty shell has one too.", "What a shell has below the lowest energy that is counted, as in the 2s bands of N, O and F, is left out, so its count can be short.", "Energies are from the Fermi level, and states are counted down to −12 eV, or −17 for Sb 5s. A shell may have gaps between its marks, so its centre is a mean and needn't be a level. Weight in a distant band can pull a mark far out, and the centre too.", "Densities of states are of both spins, and are converged to about 5%, except beside narrow peaks and in dips. Those at the Fermi level are averaged over about 0.1 eV, so beside a steep edge they take in its tail.", "The rest of the states lies in shells that aren't named, such as most elements' outer s, or in no orbital, as between the atoms. Most metals' empty p shells aren't projected on, so their neighbours' counts and shares take in part of that weight.", "The d shell of Y is wide enough to take in part of the neighbours' states, so its weight in the filled states and at the Fermi level can be too high.", "These states are calculated without spin–orbit coupling, which would split Sb 5p."], "structure": {"cell": {"a": 3.841, "c": 13.294}, "sites": [["Y", "4e", 0, 0, 0.3336], ["Sb", "2a", 0, 0, 0], ["O", "4d", 0, 0.5, 0.25]], "relaxed_in": "r²SCAN", "starting_structure": "a calculated one from the Alexandria database"}, "values": {"filled_shells": {"Y 4d": {"electrons_per_atom": 1.4, "centre_eV": -4.3, "lower_mark_eV": -6.6, "upper_mark_eV": -1.4}, "Sb 5s": {"electrons_per_atom": 1.7, "centre_eV": -8.89, "lower_mark_eV": -9.6, "upper_mark_eV": -6.5}, "Sb 5p": {"electrons_per_atom": 3.8, "centre_eV": -1.91, "lower_mark_eV": -3.6, "upper_mark_eV": -0.8}, "O 2p": {"electrons_per_atom": 4.9, "centre_eV": -4.47, "lower_mark_eV": -5.5, "upper_mark_eV": -3.1}}, "states_at_the_fermi_level_per_eV_per_atom": 0.13, "mean_states_per_eV_per_atom_in_ranges_from_the_fermi_level": {"−1.5 to 0 eV": 0.27, "−0.3 to 0 eV": 0.13, "0 to 0.3 eV": 0.13, "0 to 1.5 eV": 0.14}, "shares_at_the_fermi_level_percent": {"Sb 5p": 73, "Y 4d": 16, "O 2p": 3, "Sb 5s": 3, "the rest": 4}, "states_at_the_fermi_level_per_eV_per_atom_of_its_element": {"Y 4d": 0.051, "Sb 5s": 0.018, "Sb 5p": 0.47, "O 2p": 0.011}}, "ground_state": {"method": "r²SCAN", "program": "our DFT code", "energy_above_hull_meV_per_atom": 0, "magnetic_order": "none"}, "notes_on_the_results": {"notes": ["Within 1.5 eV of the Fermi level the density of states, per eV and atom and averaged over about 0.1 eV, is highest (0.90) at the lower end of that range. Within 1.5 eV of the Fermi level it is lowest (0.065) at +1.35 eV."]}, "run_times": {"this_property": ["Our DFT code, r²SCAN single point with density of states (5 atoms, 10×10×10 k-mesh, 18×18×18 k-mesh for the density of states): 10 s on 16 vCPUs (AMD EPYC)."]}}